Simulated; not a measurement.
{"material": "amorphous Zr₀.₇Sc₀.₃O₁.₁₃N₀.₄₈ on GaN", "family": "amorphous insulators on GaN and silicon carbide", "design": {"channel": "GaN", "host": "Zr", "guest": "Sc", "share": 0.3, "nitrogen": 0.3}, "what": "one periodic stack of amorphous Zr₀.₇Sc₀.₃O₁.₁₃N₀.₄₈ and GaN(0001), with two interfaces", "formula": "Ga120Sc13Zr30H18N143O54", "method": "Quenched from the melt with the learned potential PET-MAD, and partly relaxed in r²SCAN with the channel's inner planes held. The barriers use this stack's line-up, HSE06 edges for the channel, and dielectric-dependent PBE0 edges for the vibrating glass. The channel is two mirrored halves, whose backs are capped with hydrogen and face each other across a gap.", "check_against_measurements": {"summary": "Barriers for holes were compared with 18 photoemission values from three groups, mostly of simple oxides on GaN. A change of insulator within one group's values was 0.63 eV off, against 1.03 eV for predicting no change, but among the metal oxides alone it was hardly better than predicting no change. Barriers for electrons failed the same check (1.6 eV off, no better than no change), and oxynitrides, the interface's own dipole and the other properties are unchecked.", "properties": {"barrier for holes": {"bar": "missed, with an error in a change of 0.63 eV, where 0.5 was allowed and predicting no change gives 1.03", "least_change_taken_as_resolved": "0.65 eV"}}, "failed": {"barrier for electrons": "an error in a change of 1.63 eV, against a bar of 0.50 and 1.60 for predicting no change"}}, "caveats": ["The hybrid's gaps of these glasses can miss those of real films by about 2 eV either way. Silica's is 9.9 eV against a measured 8.9 (Afanas'ev and Stesmans, 2000), and MgO's barriers on GaN are 2.3 eV for holes and 0.1 for electrons, against a measured 1.2 and 2.8 (Supardan and colleagues, 2019)."], "caution": "Some of these results are doubtful; see the notes after them.", "against_photoemission": "This very pair wasn't compared. In the check's ZrO₂ on GaN, the insulator's conduction edge over the channel's valence edge is 0.32 eV below one group's measured value, and the barrier for holes is 0.75 eV above one group's measured value. Nitrogen moves the valence edge, and this design may miss by another amount.", "quench_ps": 13.8, "barriers_ev": {"electrons": 1.09, "holes": -0.329}, "r2scan_gap_at_one_k_point_ev": 1.772, "largest_force_left_ev_angstrom": 0.134, "structure_from_learned_potential": {"lattice_angstrom": [[9.567, 5.524, 0.0], [-9.567, 5.524, 0.0], [0.0, 0.0, 45.63]], "sites_fractional": [["Ga", 0.0012, 0.4974, 0.6137], ["Ga", 0.1689, 0.8333, 0.6139], ["Ga", 0.0019, 0.001, 0.6159], ["Ga", 0.168, 0.3327, 0.6157], ["Ga", 0.3313, 0.6622, 0.6136], ["Ga", 0.3357, 0.1667, 0.6152], ["Ga", 0.4997, 0.4976, 0.6139], ["Ga", 0.6705, 0.8335, 0.6135], ["Ga", 0.5004, 0.0002, 0.614], ["Ga", 0.6682, 0.3323, 0.6142], ["Ga", 0.8362, 0.6665, 0.614], ["Ga", 0.8352, 0.1633, 0.6158], ["N", 0.1665, 0.6662, 0.6002], ["N", 0.3338, 0.0006, 0.6007], ["N", 0.1687, 0.1659, 0.6015], ["N", 0.3339, 0.4972, 0.6003], ["N", 0.5011, 0.8317, 0.6008], ["N", 0.5012, 0.332, 0.6009], ["N", 0.667, 0.6646, 0.6008], ["N", 0.8364, 0.9992, 0.6009], ["N", 0.6698, 0.1663, 0.6007], ["N", 0.8344, 0.4988, 0.601], ["N", 0.0025, 0.8351, 0.6011], ["N", 0.0006, 0.3303, 0.6007], ["Ga", 0.1666, 0.6667, 0.5575], ["Ga", 0.3334, 0.0003, 0.5577], ["Ga", 0.1669, 0.1666, 0.5584], ["Ga", 0.3331, 0.4992, 0.5577], ["Ga", 0.5002, 0.8332, 0.5578], ["Ga", 0.4999, 0.3329, 0.5578], ["Ga", 0.6665, 0.6663, 0.5577], ["Ga", 0.8343, 0.0004, 0.5579], ["Ga", 0.6676, 0.1667, 0.558], ["Ga", 0.8335, 0.4997, 0.5578], ["Ga", 0.0005, 0.8342, 0.558], ["Ga", 0.0001, 0.3325, 0.558], ["N", 0.0, 0.5, 0.5439], ["N", 0.1667, 0.8333, 0.5439], ["N", 0.0, 0.0, 0.5439], ["N", 0.1667, 0.3333, 0.5439], ["N", 0.3333, 0.6667, 0.5439], ["N", 0.3333, 0.1667, 0.5439], ["N", 0.5, 0.5, 0.5439], ["N", 0.6667, 0.8333, 0.5439], ["N", 0.5, 0.0, 0.5439], ["N", 0.6667, 0.3333, 0.5439], ["N", 0.8333, 0.6667, 0.5439], ["N", 0.8333, 0.1667, 0.5439], ["Ga", 0.0, 0.5, 0.5011], ["Ga", 0.1667, 0.8333, 0.5011], ["Ga", 0.0, 0.0, 0.5011], ["Ga", 0.1667, 0.3333, 0.5011], ["Ga", 0.3333, 0.6667, 0.5011], ["Ga", 0.3333, 0.1667, 0.5011], ["Ga", 0.5, 0.5, 0.5011], ["Ga", 0.6667, 0.8333, 0.5011], ["Ga", 0.5, 0.0, 0.5011], ["Ga", 0.6667, 0.3333, 0.5011], ["Ga", 0.8333, 0.6667, 0.5011], ["Ga", 0.8333, 0.1667, 0.5011], ["N", 0.1667, 0.6667, 0.487], ["N", 0.3333, 1.0, 0.487], ["N", 0.1667, 0.1667, 0.487], ["N", 0.3333, 0.5, 0.487], ["N", 0.5, 0.8333, 0.487], ["N", 0.5, 0.3333, 0.487], ["N", 0.6667, 0.6667, 0.487], ["N", 0.8333, 1.0, 0.487], ["N", 0.6667, 0.1667, 0.487], ["N", 0.8333, 0.5, 0.487], ["N", 0.0, 0.8333, 0.487], ["N", 1.0, 0.3333, 0.487], ["Ga", 0.1667, 0.6667, 0.4441], ["Ga", 0.3333, 1.0, 0.4441], ["Ga", 0.1667, 0.1667, 0.4441], ["Ga", 0.3333, 0.5, 0.4441], ["Ga", 0.5, 0.8333, 0.4441], ["Ga", 0.5, 0.3333, 0.4441], ["Ga", 0.6667, 0.6667, 0.4441], ["Ga", 0.8333, 1.0, 0.4441], ["Ga", 0.6667, 0.1667, 0.4441], ["Ga", 0.8333, 0.5, 0.4441], ["Ga", 0.0, 0.8333, 0.4441], ["Ga", 1.0, 0.3333, 0.4441], ["N", 0.0, 0.5, 0.4301], ["N", 0.1667, 0.8333, 0.4301], ["N", 0.0, 0.0, 0.4301], ["N", 0.1667, 0.3333, 0.4301], ["N", 0.3333, 0.6667, 0.4301], ["N", 0.3333, 0.1667, 0.4301], ["N", 0.5, 0.5, 0.4301], ["N", 0.6667, 0.8333, 0.4301], ["N", 0.5, 0.0, 0.4301], ["N", 0.6667, 0.3333, 0.4301], ["N", 0.8333, 0.6667, 0.4301], ["N", 0.8333, 0.1667, 0.4301], ["Ga", 0.0, 0.5, 0.3872], ["Ga", 0.1667, 0.8333, 0.3872], ["Ga", 0.0, 0.0, 0.3872], ["Ga", 0.1667, 0.3333, 0.3872], ["Ga", 0.3333, 0.6667, 0.3872], ["Ga", 0.3333, 0.1667, 0.3872], ["Ga", 0.5, 0.5, 0.3872], ["Ga", 0.6667, 0.8333, 0.3872], ["Ga", 0.5, 0.0, 0.3872], ["Ga", 0.6667, 0.3333, 0.3872], ["Ga", 0.8333, 0.6667, 0.3872], ["Ga", 0.8333, 0.1667, 0.3872], ["N", 0.1667, 0.6667, 0.3732], ["N", 0.3333, 1.0, 0.3732], ["N", 0.1667, 0.1667, 0.3732], ["N", 0.3333, 0.5, 0.3732], ["N", 0.5, 0.8333, 0.3732], ["N", 0.5, 0.3333, 0.3732], ["N", 0.6667, 0.6667, 0.3732], ["N", 0.8333, 1.0, 0.3732], ["N", 0.6667, 0.1667, 0.3732], ["N", 0.8333, 0.5, 0.3732], ["N", 0.0, 0.8333, 0.3732], ["N", 1.0, 0.3333, 0.3732], ["H", 0.3333, 1.0, 0.3508], ["H", 0.1667, 0.1667, 0.3508], ["H", 0.3333, 0.5, 0.3508], ["H", 0.5, 0.8333, 0.3508], ["H", 0.6667, 0.6667, 0.3508], ["H", 0.6667, 0.1667, 0.3508], ["H", 0.8333, 0.5, 0.3508], ["H", 0.0, 0.8333, 0.3508], ["H", 1.0, 0.3333, 0.3508], ["Ga", 0.9941, 0.4981, 0.0003], ["Ga", 0.1641, 0.8334, 0.0085], ["Ga", 0.9944, 0.9989, 0.9995], ["Ga", 0.158, 0.3295, 0.0025], ["Ga", 0.3304, 0.6657, 0.0034], ["Ga", 0.3324, 0.1699, 0.0011], ["Ga", 0.5018, 0.5004, 0.0006], ["Ga", 0.6615, 0.833, 0.9989], ["Ga", 0.4953, 0.0008, 0.0007], ["Ga", 0.6662, 0.3347, 0.9988], ["Ga", 0.8294, 0.667, 0.997], ["Ga", 0.8278, 0.1641, 0.999], ["N", 0.1626, 0.6652, 0.0151], ["N", 0.3297, 0.0024, 0.0153], ["N", 0.1619, 0.1636, 0.0143], ["N", 0.3307, 0.4962, 0.0142], ["N", 0.498, 0.8344, 0.0147], ["N", 0.4999, 0.334, 0.0143], ["N", 0.6653, 0.6691, 0.0134], ["N", 0.8285, 0.9967, 0.0136], ["N", 0.6624, 0.1669, 0.0135], ["N", 0.8289, 0.5026, 0.014], ["N", 0.9956, 0.8325, 0.0137], ["N", 0.9936, 0.3312, 0.0152], ["Ga", 0.1656, 0.6644, 0.0584], ["Ga", 0.3349, 0.0021, 0.0583], ["Ga", 0.1659, 0.1659, 0.0571], ["Ga", 0.3336, 0.4988, 0.0573], ["Ga", 0.5012, 0.8341, 0.0572], ["Ga", 0.5011, 0.334, 0.057], ["Ga", 0.667, 0.6675, 0.0564], ["Ga", 0.8324, 0.9997, 0.0565], ["Ga", 0.6671, 0.1677, 0.0565], ["Ga", 0.8323, 0.5004, 0.0564], ["Ga", 0.9967, 0.8329, 0.0575], ["Ga", 0.9986, 0.3326, 0.0573], ["N", 0.0, 0.5, 0.0709], ["N", 0.1667, 0.8333, 0.0709], ["N", 0.0, 0.0, 0.0709], ["N", 0.1667, 0.3333, 0.0709], ["N", 0.3333, 0.6667, 0.0709], ["N", 0.3333, 0.1667, 0.0709], ["N", 0.5, 0.5, 0.0709], ["N", 0.6667, 0.8333, 0.0709], ["N", 0.5, 0.0, 0.0709], ["N", 0.6667, 0.3333, 0.0709], ["N", 0.8333, 0.6667, 0.0709], ["N", 0.8333, 0.1667, 0.0709], ["Ga", 0.0, 0.5, 0.1138], ["Ga", 0.1667, 0.8333, 0.1138], ["Ga", 0.0, 0.0, 0.1138], ["Ga", 0.1667, 0.3333, 0.1138], ["Ga", 0.3333, 0.6667, 0.1138], ["Ga", 0.3333, 0.1667, 0.1138], ["Ga", 0.5, 0.5, 0.1138], ["Ga", 0.6667, 0.8333, 0.1138], ["Ga", 0.5, 0.0, 0.1138], ["Ga", 0.6667, 0.3333, 0.1138], ["Ga", 0.8333, 0.6667, 0.1138], ["Ga", 0.8333, 0.1667, 0.1138], ["N", 0.1667, 0.6667, 0.1279], ["N", 0.3333, 1.0, 0.1279], ["N", 0.1667, 0.1667, 0.1279], ["N", 0.3333, 0.5, 0.1279], ["N", 0.5, 0.8333, 0.1279], ["N", 0.5, 0.3333, 0.1279], ["N", 0.6667, 0.6667, 0.1279], ["N", 0.8333, 1.0, 0.1279], ["N", 0.6667, 0.1667, 0.1279], ["N", 0.8333, 0.5, 0.1279], ["N", 0.0, 0.8333, 0.1279], ["N", 1.0, 0.3333, 0.1279], ["Ga", 0.1667, 0.6667, 0.1708], ["Ga", 0.3333, 1.0, 0.1708], ["Ga", 0.1667, 0.1667, 0.1708], ["Ga", 0.3333, 0.5, 0.1708], ["Ga", 0.5, 0.8333, 0.1708], ["Ga", 0.5, 0.3333, 0.1708], ["Ga", 0.6667, 0.6667, 0.1708], ["Ga", 0.8333, 1.0, 0.1708], ["Ga", 0.6667, 0.1667, 0.1708], ["Ga", 0.8333, 0.5, 0.1708], ["Ga", 0.0, 0.8333, 0.1708], ["Ga", 1.0, 0.3333, 0.1708], ["N", 0.0, 0.5, 0.1848], ["N", 0.1667, 0.8333, 0.1848], ["N", 0.0, 0.0, 0.1848], ["N", 0.1667, 0.3333, 0.1848], ["N", 0.3333, 0.6667, 0.1848], ["N", 0.3333, 0.1667, 0.1848], ["N", 0.5, 0.5, 0.1848], ["N", 0.6667, 0.8333, 0.1848], ["N", 0.5, 0.0, 0.1848], ["N", 0.6667, 0.3333, 0.1848], ["N", 0.8333, 0.6667, 0.1848], ["N", 0.8333, 0.1667, 0.1848], ["Ga", 0.0, 0.5, 0.2277], ["Ga", 0.1667, 0.8333, 0.2277], ["Ga", 0.0, 0.0, 0.2277], ["Ga", 0.1667, 0.3333, 0.2277], ["Ga", 0.3333, 0.6667, 0.2277], ["Ga", 0.3333, 0.1667, 0.2277], ["Ga", 0.5, 0.5, 0.2277], ["Ga", 0.6667, 0.8333, 0.2277], ["Ga", 0.5, 0.0, 0.2277], ["Ga", 0.6667, 0.3333, 0.2277], ["Ga", 0.8333, 0.6667, 0.2277], ["Ga", 0.8333, 0.1667, 0.2277], ["N", 0.1667, 0.6667, 0.2417], ["N", 0.3333, 1.0, 0.2417], ["N", 0.1667, 0.1667, 0.2417], ["N", 0.3333, 0.5, 0.2417], ["N", 0.5, 0.8333, 0.2417], ["N", 0.5, 0.3333, 0.2417], ["N", 0.6667, 0.6667, 0.2417], ["N", 0.8333, 1.0, 0.2417], ["N", 0.6667, 0.1667, 0.2417], ["N", 0.8333, 0.5, 0.2417], ["N", 0.0, 0.8333, 0.2417], ["N", 1.0, 0.3333, 0.2417], ["H", 0.3333, 1.0, 0.2641], ["H", 0.1667, 0.1667, 0.2641], ["H", 0.3333, 0.5, 0.2641], ["H", 0.5, 0.8333, 0.2641], ["H", 0.6667, 0.6667, 0.2641], ["H", 0.6667, 0.1667, 0.2641], ["H", 0.8333, 0.5, 0.2641], ["H", 0.0, 0.8333, 0.2641], ["H", 1.0, 0.3333, 0.2641], ["O", 0.3171, 0.7673, 0.9027], ["Sc", 0.0029, 0.8316, 0.6808], ["N", 0.7936, 0.9641, 0.745], ["Sc", 0.3299, 0.4981, 0.9424], ["N", 0.15, 0.8719, 0.8037], ["O", 0.3483, 0.339, 0.7047], ["O", 0.5126, 0.457, 0.7818], ["N", 0.0404, 0.8667, 0.7504], ["O", 0.0129, 0.4946, 0.6546], ["O", 0.1526, 0.324, 0.9609], ["N", 0.1689, 0.3275, 0.6574], ["N", 0.2509, 0.2731, 0.8525], ["O", 0.4441, 0.891, 0.8355], ["O", 0.7779, 0.3134, 0.8401], ["Zr", 0.6587, 0.6617, 0.9276], ["O", 0.0054, 0.0008, 0.9586], ["O", 0.3639, 0.6121, 0.8492], ["Zr", 0.5146, 0.3288, 0.6852], ["N", 0.8356, 0.1566, 0.6579], ["Sc", 0.8339, 0.9995, 0.6924], ["O", 0.3219, 0.3366, 0.9139], ["O", 0.1748, 0.0017, 0.7009], ["O", 0.1778, 0.4722, 0.9131], ["O", 0.998, 0.0625, 0.7917], ["O", 0.8293, 0.7121, 0.8391], ["Zr", 0.1049, 0.2417, 0.8179], ["Zr", 0.0348, 0.7774, 0.8394], ["O", 0.6706, 0.8293, 0.6554], ["N", 0.238, 0.6867, 0.7809], ["Zr", 0.5742, 0.1439, 0.7534], ["O", 0.3776, 0.1086, 0.8342], ["O", 0.1517, 0.5011, 0.7066], ["Sc", 0.6721, 0.6216, 0.8045], ["O", 0.5077, 0.5079, 0.9591], ["O", 0.4672, 0.6381, 0.911], ["N", 0.0988, 0.4186, 0.8576], ["Zr", 0.8402, 0.3806, 0.7975], ["O", 0.1545, 0.7027, 0.8563], ["N", 0.0778, 0.3947, 0.7961], ["Zr", 0.98, 0.3292, 0.9368], ["O", 0.933, 0.1659, 0.9031], ["O", 0.5024, 0.4923, 0.6558], ["O", 0.9496, 0.4994, 0.7561], ["O", 0.983, 0.5801, 0.8145], ["Zr", 0.3687, 0.9068, 0.7966], ["O", 0.1679, 0.8296, 0.6558], ["Zr", 0.4542, 0.2729, 0.8046], ["Sc", 0.5727, 0.8383, 0.7388], ["Sc", 0.9909, 0.8533, 0.9272], ["O", 0.2584, 0.2343, 0.7934], ["N", 0.3226, 0.6532, 0.6552], ["Sc", 0.841, 0.4924, 0.719], ["O", 0.643, 0.3137, 0.7817], ["O", 0.5906, 0.431, 0.8341], ["O", 0.8203, 0.6438, 0.7773], ["O", 0.3297, 0.6585, 0.9631], ["O", 0.8238, 0.8486, 0.9103], ["O", 0.4494, 0.9724, 0.9621], ["Zr", 0.1706, 0.1679, 0.6831], ["O", 0.7972, 0.2103, 0.774], ["Zr", 0.6664, 0.1588, 0.6777], ["N", 0.5514, 0.9591, 0.7712], ["Zr", 0.1036, 0.5922, 0.8938], ["Zr", 0.7843, 0.0063, 0.9273], ["N", 0.9786, 0.4855, 0.9599], ["Zr", 0.2889, 0.1264, 0.8709], ["Zr", 0.4485, 0.8309, 0.9375], ["N", 0.6508, 0.5004, 0.712], ["N", 0.8286, 0.6831, 0.9557], ["O", 0.3349, 0.8228, 0.7018], ["O", 0.3423, 0.1704, 0.6574], ["N", 0.5166, 0.168, 0.7088], ["Zr", 0.4928, 0.8225, 0.6736], ["Sc", 0.6575, 0.3735, 0.8686], ["N", 0.8293, 0.1515, 0.9583], ["Zr", 0.2821, 0.4386, 0.876], ["Sc", 0.8998, 0.2697, 0.8677], ["Zr", 0.4901, 0.511, 0.741], ["O", 0.009, 0.6938, 0.9102], ["N", 0.8346, 0.8178, 0.7028], ["Zr", 0.1724, 0.5733, 0.8235], ["O", 0.0077, 0.0034, 0.6576], ["N", 0.8982, 0.4081, 0.9014], ["Sc", 0.1757, 0.1636, 0.9389], ["O", 0.7361, 0.8458, 0.8081], ["O", 0.5999, 0.9518, 0.9071], ["Zr", 0.1625, 0.6619, 0.6801], ["O", 0.8298, 0.3189, 0.7049], ["O", 0.1658, 0.0271, 0.9098], ["N", 0.487, 0.2188, 0.8912], ["N", 0.3869, 0.0866, 0.7734], ["Zr", 0.5012, 0.317, 0.9289], ["O", 0.0141, 0.1753, 0.7052], ["O", 0.6528, 0.3201, 0.6555], ["Zr", 0.8402, 0.5142, 0.9343], ["Zr", 0.1627, 0.0256, 0.7762], ["Zr", 0.4746, 0.8052, 0.8697], ["Sc", 0.3339, 0.4985, 0.6798], ["Zr", 0.787, 0.0279, 0.7843], ["O", 0.8373, 0.6794, 0.6542], ["Zr", 0.9966, 0.3253, 0.679], ["O", 0.6392, 0.8313, 0.957], ["O", 0.0006, 0.6615, 0.703], ["O", 0.299, 0.4624, 0.7511], ["Zr", 0.8359, 0.8031, 0.7471], ["Zr", 0.6755, 0.662, 0.6801], ["O", 0.6122, 0.6983, 0.7605], ["Sc", 0.3389, 0.9965, 0.6839], ["O", 0.0523, 0.9539, 0.856], ["O", 0.6409, 0.9834, 0.7034], ["N", 0.6641, 0.4986, 0.9074], ["O", 0.9005, 0.1178, 0.8383], ["Sc", 0.0331, 0.7034, 0.7737], ["N", 0.4961, 0.9992, 0.6554], ["O", 0.3405, 0.1893, 0.9608], ["N", 0.5038, 0.6683, 0.7047], ["Zr", 0.8397, 0.9053, 0.8465], ["O", 0.6625, 0.3494, 0.958], ["O", 0.6604, 0.8255, 0.8659], ["Zr", 0.1522, 0.5052, 0.756]]}, "structure_after_r2scan": {"lattice_angstrom": [[9.567, 5.524, 0.0], [-9.567, 5.524, 0.0], [0.0, 0.0, 45.63]], "sites_fractional": [["Ga", 0.9993, 0.4973, 0.6135], ["Ga", 0.1664, 0.8331, 0.614], ["Ga", 0.9993, 0.0002, 0.6161], ["Ga", 0.167, 0.3334, 0.6165], ["Ga", 0.3294, 0.661, 0.6145], ["Ga", 0.3333, 0.166, 0.6152], ["Ga", 0.4983, 0.4979, 0.6149], ["Ga", 0.668, 0.8325, 0.6138], ["Ga", 0.4983, 0.9998, 0.6145], ["Ga", 0.6656, 0.3314, 0.6142], ["Ga", 0.8337, 0.6668, 0.6144], ["Ga", 0.8326, 0.1629, 0.6161], ["N", 0.1652, 0.6662, 0.6002], ["N", 0.3317, 0.0001, 0.6006], ["N", 0.1664, 0.1655, 0.6016], ["N", 0.333, 0.497, 0.6005], ["N", 0.4992, 0.8312, 0.6009], ["N", 0.4991, 0.3321, 0.6009], ["N", 0.6652, 0.6643, 0.6007], ["N", 0.8341, 0.9985, 0.6009], ["N", 0.6676, 0.166, 0.6006], ["N", 0.8323, 0.4992, 0.6011], ["N", 0.0002, 0.8346, 0.601], ["N", 0.999, 0.3301, 0.6008], ["Ga", 0.1667, 0.6668, 0.5578], ["Ga", 0.3332, 0.0004, 0.558], ["Ga", 0.1666, 0.1668, 0.5587], ["Ga", 0.333, 0.4992, 0.5581], ["Ga", 0.4998, 0.8331, 0.5582], ["Ga", 0.4996, 0.3331, 0.5581], ["Ga", 0.6661, 0.6662, 0.558], ["Ga", 0.8339, 0.0004, 0.5582], ["Ga", 0.6673, 0.1666, 0.5582], ["Ga", 0.8332, 0.4999, 0.5581], ["Ga", 0.0002, 0.8342, 0.5582], ["Ga", 0.0, 0.3323, 0.5583], ["N", 0.0, 0.5, 0.5439], ["N", 0.1667, 0.8333, 0.5439], ["N", 0.0, 0.0, 0.5439], ["N", 0.1667, 0.3333, 0.5439], ["N", 0.3333, 0.6667, 0.5439], ["N", 0.3333, 0.1667, 0.5439], ["N", 0.5, 0.5, 0.5439], ["N", 0.6667, 0.8333, 0.5439], ["N", 0.5, 0.0, 0.5439], ["N", 0.6667, 0.3333, 0.5439], ["N", 0.8333, 0.6667, 0.5439], ["N", 0.8333, 0.1667, 0.5439], ["Ga", 0.0, 0.5, 0.5011], ["Ga", 0.1667, 0.8333, 0.5011], ["Ga", 0.0, 0.0, 0.5011], ["Ga", 0.1667, 0.3333, 0.5011], ["Ga", 0.3333, 0.6667, 0.5011], ["Ga", 0.3333, 0.1667, 0.5011], ["Ga", 0.5, 0.5, 0.5011], ["Ga", 0.6667, 0.8333, 0.5011], ["Ga", 0.5, 0.0, 0.5011], ["Ga", 0.6667, 0.3333, 0.5011], ["Ga", 0.8333, 0.6667, 0.5011], ["Ga", 0.8333, 0.1667, 0.5011], ["N", 0.1667, 0.6667, 0.487], ["N", 0.3333, 1.0, 0.487], ["N", 0.1667, 0.1667, 0.487], ["N", 0.3333, 0.5, 0.487], ["N", 0.5, 0.8333, 0.487], ["N", 0.5, 0.3333, 0.487], ["N", 0.6667, 0.6667, 0.487], ["N", 0.8333, 1.0, 0.487], ["N", 0.6667, 0.1667, 0.487], ["N", 0.8333, 0.5, 0.487], ["N", 0.0, 0.8333, 0.487], ["N", 1.0, 0.3333, 0.487], ["Ga", 0.1667, 0.6667, 0.4441], ["Ga", 0.3333, 1.0, 0.4441], ["Ga", 0.1667, 0.1667, 0.4441], ["Ga", 0.3333, 0.5, 0.4441], ["Ga", 0.5, 0.8333, 0.4441], ["Ga", 0.5, 0.3333, 0.4441], ["Ga", 0.6667, 0.6667, 0.4441], ["Ga", 0.8333, 1.0, 0.4441], ["Ga", 0.6667, 0.1667, 0.4441], ["Ga", 0.8333, 0.5, 0.4441], ["Ga", 0.0, 0.8333, 0.4441], ["Ga", 1.0, 0.3333, 0.4441], ["N", 0.0, 0.5, 0.4301], ["N", 0.1667, 0.8333, 0.4301], ["N", 0.0, 0.0, 0.4301], ["N", 0.1667, 0.3333, 0.4301], ["N", 0.3333, 0.6667, 0.4301], ["N", 0.3333, 0.1667, 0.4301], ["N", 0.5, 0.5, 0.4301], ["N", 0.6667, 0.8333, 0.4301], ["N", 0.5, 0.0, 0.4301], ["N", 0.6667, 0.3333, 0.4301], ["N", 0.8333, 0.6667, 0.4301], ["N", 0.8333, 0.1667, 0.4301], ["Ga", 0.0, 0.5, 0.3872], ["Ga", 0.1667, 0.8333, 0.3872], ["Ga", 0.0, 0.0, 0.3872], ["Ga", 0.1667, 0.3333, 0.3872], ["Ga", 0.3333, 0.6667, 0.3872], ["Ga", 0.3333, 0.1667, 0.3872], ["Ga", 0.5, 0.5, 0.3872], ["Ga", 0.6667, 0.8333, 0.3872], ["Ga", 0.5, 0.0, 0.3872], ["Ga", 0.6667, 0.3333, 0.3872], ["Ga", 0.8333, 0.6667, 0.3872], ["Ga", 0.8333, 0.1667, 0.3872], ["N", 0.1667, 0.6667, 0.3732], ["N", 0.3333, 1.0, 0.3732], ["N", 0.1667, 0.1667, 0.3732], ["N", 0.3333, 0.5, 0.3732], ["N", 0.5, 0.8333, 0.3732], ["N", 0.5, 0.3333, 0.3732], ["N", 0.6667, 0.6667, 0.3732], ["N", 0.8333, 1.0, 0.3732], ["N", 0.6667, 0.1667, 0.3732], ["N", 0.8333, 0.5, 0.3732], ["N", 0.0, 0.8333, 0.3732], ["N", 1.0, 0.3333, 0.3732], ["H", 0.3333, 1.0, 0.3508], ["H", 0.1667, 0.1667, 0.3508], ["H", 0.3333, 0.5, 0.3508], ["H", 0.5, 0.8333, 0.3508], ["H", 0.6667, 0.6667, 0.3508], ["H", 0.6667, 0.1667, 0.3508], ["H", 0.8333, 0.5, 0.3508], ["H", 0.0, 0.8333, 0.3508], ["H", 1.0, 0.3333, 0.3508], ["Ga", 0.9985, 0.4998, 0.9992], ["Ga", 0.1683, 0.8353, 0.0079], ["Ga", 0.9997, 0.0018, 0.9991], ["Ga", 0.1634, 0.3325, 0.0016], ["Ga", 0.3348, 0.6676, 0.0025], ["Ga", 0.3372, 0.1725, 0.0005], ["Ga", 0.5057, 0.5024, 0.0001], ["Ga", 0.6662, 0.8355, 0.9986], ["Ga", 0.4987, 0.0025, 0.0006], ["Ga", 0.6703, 0.3365, 0.9983], ["Ga", 0.8342, 0.6691, 0.9968], ["Ga", 0.8327, 0.1661, 0.9979], ["N", 0.1671, 0.6672, 0.0148], ["N", 0.3334, 0.0048, 0.0152], ["N", 0.1669, 0.1667, 0.0141], ["N", 0.3352, 0.4988, 0.0141], ["N", 0.5019, 0.8363, 0.0146], ["N", 0.5045, 0.3364, 0.0141], ["N", 0.6691, 0.671, 0.0133], ["N", 0.8332, 0.999, 0.0134], ["N", 0.6669, 0.1687, 0.0131], ["N", 0.8334, 0.5037, 0.0137], ["N", 0.0001, 0.8352, 0.0137], ["N", 0.9983, 0.3332, 0.0146], ["Ga", 0.166, 0.6645, 0.0579], ["Ga", 0.3352, 0.0024, 0.058], ["Ga", 0.1664, 0.1664, 0.0568], ["Ga", 0.3339, 0.499, 0.057], ["Ga", 0.5016, 0.8343, 0.057], ["Ga", 0.5017, 0.3344, 0.0567], ["Ga", 0.6674, 0.6677, 0.0562], ["Ga", 0.8329, 0.0, 0.0562], ["Ga", 0.6678, 0.168, 0.0561], ["Ga", 0.8328, 0.5005, 0.0561], ["Ga", 0.9973, 0.8331, 0.0572], ["Ga", 0.999, 0.3328, 0.0568], ["N", 0.0, 0.5, 0.0709], ["N", 0.1667, 0.8333, 0.0709], ["N", 0.0, 0.0, 0.0709], ["N", 0.1667, 0.3333, 0.0709], ["N", 0.3333, 0.6667, 0.0709], ["N", 0.3333, 0.1667, 0.0709], ["N", 0.5, 0.5, 0.0709], ["N", 0.6667, 0.8333, 0.0709], ["N", 0.5, 0.0, 0.0709], ["N", 0.6667, 0.3333, 0.0709], ["N", 0.8333, 0.6667, 0.0709], ["N", 0.8333, 0.1667, 0.0709], ["Ga", 0.0, 0.5, 0.1138], ["Ga", 0.1667, 0.8333, 0.1138], ["Ga", 0.0, 0.0, 0.1138], ["Ga", 0.1667, 0.3333, 0.1138], ["Ga", 0.3333, 0.6667, 0.1138], ["Ga", 0.3333, 0.1667, 0.1138], ["Ga", 0.5, 0.5, 0.1138], ["Ga", 0.6667, 0.8333, 0.1138], ["Ga", 0.5, 0.0, 0.1138], ["Ga", 0.6667, 0.3333, 0.1138], ["Ga", 0.8333, 0.6667, 0.1138], ["Ga", 0.8333, 0.1667, 0.1138], ["N", 0.1667, 0.6667, 0.1279], ["N", 0.3333, 1.0, 0.1279], ["N", 0.1667, 0.1667, 0.1279], ["N", 0.3333, 0.5, 0.1279], ["N", 0.5, 0.8333, 0.1279], ["N", 0.5, 0.3333, 0.1279], ["N", 0.6667, 0.6667, 0.1279], ["N", 0.8333, 1.0, 0.1279], ["N", 0.6667, 0.1667, 0.1279], ["N", 0.8333, 0.5, 0.1279], ["N", 0.0, 0.8333, 0.1279], ["N", 1.0, 0.3333, 0.1279], ["Ga", 0.1667, 0.6667, 0.1708], ["Ga", 0.3333, 1.0, 0.1708], ["Ga", 0.1667, 0.1667, 0.1708], ["Ga", 0.3333, 0.5, 0.1708], ["Ga", 0.5, 0.8333, 0.1708], ["Ga", 0.5, 0.3333, 0.1708], ["Ga", 0.6667, 0.6667, 0.1708], ["Ga", 0.8333, 1.0, 0.1708], ["Ga", 0.6667, 0.1667, 0.1708], ["Ga", 0.8333, 0.5, 0.1708], ["Ga", 0.0, 0.8333, 0.1708], ["Ga", 1.0, 0.3333, 0.1708], ["N", 0.0, 0.5, 0.1848], ["N", 0.1667, 0.8333, 0.1848], ["N", 0.0, 0.0, 0.1848], ["N", 0.1667, 0.3333, 0.1848], ["N", 0.3333, 0.6667, 0.1848], ["N", 0.3333, 0.1667, 0.1848], ["N", 0.5, 0.5, 0.1848], ["N", 0.6667, 0.8333, 0.1848], ["N", 0.5, 0.0, 0.1848], ["N", 0.6667, 0.3333, 0.1848], ["N", 0.8333, 0.6667, 0.1848], ["N", 0.8333, 0.1667, 0.1848], ["Ga", 0.0, 0.5, 0.2277], ["Ga", 0.1667, 0.8333, 0.2277], ["Ga", 0.0, 0.0, 0.2277], ["Ga", 0.1667, 0.3333, 0.2277], ["Ga", 0.3333, 0.6667, 0.2277], ["Ga", 0.3333, 0.1667, 0.2277], ["Ga", 0.5, 0.5, 0.2277], ["Ga", 0.6667, 0.8333, 0.2277], ["Ga", 0.5, 0.0, 0.2277], ["Ga", 0.6667, 0.3333, 0.2277], ["Ga", 0.8333, 0.6667, 0.2277], ["Ga", 0.8333, 0.1667, 0.2277], ["N", 0.1667, 0.6667, 0.2417], ["N", 0.3333, 1.0, 0.2417], ["N", 0.1667, 0.1667, 0.2417], ["N", 0.3333, 0.5, 0.2417], ["N", 0.5, 0.8333, 0.2417], ["N", 0.5, 0.3333, 0.2417], ["N", 0.6667, 0.6667, 0.2417], ["N", 0.8333, 1.0, 0.2417], ["N", 0.6667, 0.1667, 0.2417], ["N", 0.8333, 0.5, 0.2417], ["N", 0.0, 0.8333, 0.2417], ["N", 1.0, 0.3333, 0.2417], ["H", 0.3333, 1.0, 0.2641], ["H", 0.1667, 0.1667, 0.2641], ["H", 0.3333, 0.5, 0.2641], ["H", 0.5, 0.8333, 0.2641], ["H", 0.6667, 0.6667, 0.2641], ["H", 0.6667, 0.1667, 0.2641], ["H", 0.8333, 0.5, 0.2641], ["H", 0.0, 0.8333, 0.2641], ["H", 1.0, 0.3333, 0.2641], ["O", 0.3301, 0.7747, 0.9031], ["Sc", 0.9982, 0.8327, 0.6815], ["N", 0.7962, 0.9799, 0.7465], ["Sc", 0.3394, 0.5032, 0.9407], ["N", 0.1571, 0.8695, 0.8054], ["O", 0.3449, 0.3338, 0.7042], ["O", 0.5004, 0.4708, 0.7846], ["N", 0.0479, 0.8747, 0.7517], ["O", 0.009, 0.4952, 0.6539], ["O", 0.1641, 0.3312, 0.9604], ["N", 0.1676, 0.3314, 0.6577], ["N", 0.2829, 0.285, 0.8489], ["O", 0.4568, 0.8973, 0.8369], ["O", 0.7857, 0.3246, 0.84], ["Zr", 0.669, 0.6667, 0.9284], ["O", 0.0164, 0.0074, 0.9585], ["O", 0.376, 0.6187, 0.849], ["Zr", 0.5116, 0.3308, 0.6844], ["N", 0.8305, 0.1577, 0.6578], ["Sc", 0.8317, 0.003, 0.6939], ["O", 0.3315, 0.3406, 0.9131], ["O", 0.1692, 0.0009, 0.7003], ["O", 0.1881, 0.4741, 0.9115], ["O", 0.999, 0.0453, 0.7991], ["O", 0.841, 0.7229, 0.8368], ["Zr", 0.1119, 0.2499, 0.8183], ["Zr", 0.0413, 0.7766, 0.841], ["O", 0.665, 0.8275, 0.6552], ["N", 0.246, 0.692, 0.7816], ["Zr", 0.569, 0.1509, 0.7534], ["O", 0.3819, 0.1061, 0.8328], ["O", 0.144, 0.5023, 0.7055], ["Sc", 0.6763, 0.629, 0.8043], ["O", 0.5143, 0.5109, 0.9588], ["O", 0.4822, 0.6479, 0.9102], ["N", 0.1115, 0.4058, 0.8545], ["Zr", 0.8266, 0.396, 0.7976], ["O", 0.1591, 0.6964, 0.857], ["N", 0.097, 0.4012, 0.7943], ["Zr", 0.9905, 0.3348, 0.9359], ["O", 0.9432, 0.1723, 0.9025], ["O", 0.5034, 0.4944, 0.6562], ["O", 0.9539, 0.5042, 0.7566], ["O", 0.9898, 0.5844, 0.8147], ["Zr", 0.375, 0.9175, 0.7994], ["O", 0.1616, 0.8291, 0.6553], ["Zr", 0.449, 0.2839, 0.8051], ["Sc", 0.5731, 0.8409, 0.7392], ["Sc", 0.0, 0.8594, 0.9274], ["O", 0.2553, 0.2408, 0.7902], ["N", 0.3192, 0.6508, 0.6557], ["Sc", 0.8374, 0.4959, 0.7208], ["O", 0.6356, 0.3308, 0.7786], ["O", 0.6122, 0.4413, 0.8318], ["O", 0.821, 0.6421, 0.7758], ["O", 0.3392, 0.662, 0.9625], ["O", 0.8305, 0.8506, 0.9111], ["O", 0.4528, 0.9757, 0.962], ["Zr", 0.1676, 0.1687, 0.6828], ["O", 0.7916, 0.2242, 0.7762], ["Zr", 0.6615, 0.1582, 0.6784], ["N", 0.5537, 0.9662, 0.7719], ["Zr", 0.1219, 0.6081, 0.8958], ["Zr", 0.7961, 0.0116, 0.9261], ["N", 0.9947, 0.4957, 0.9588], ["Zr", 0.2994, 0.1298, 0.8697], ["Zr", 0.4605, 0.838, 0.9377], ["N", 0.6458, 0.4989, 0.7113], ["N", 0.8402, 0.6879, 0.9558], ["O", 0.3287, 0.8214, 0.7014], ["O", 0.3367, 0.1683, 0.6567], ["N", 0.5112, 0.1672, 0.7086], ["Zr", 0.4878, 0.8205, 0.674], ["Sc", 0.6697, 0.3849, 0.8681], ["N", 0.8401, 0.1579, 0.9574], ["Zr", 0.2945, 0.4413, 0.874], ["Sc", 0.9078, 0.2774, 0.8666], ["Zr", 0.4951, 0.5128, 0.7415], ["O", 0.0182, 0.7025, 0.9099], ["N", 0.8325, 0.8217, 0.705], ["Zr", 0.1806, 0.5754, 0.8224], ["O", 0.0039, 0.0033, 0.6573], ["N", 0.9121, 0.4175, 0.901], ["Sc", 0.1856, 0.1695, 0.9382], ["O", 0.7364, 0.8465, 0.8051], ["O", 0.6109, 0.9578, 0.9073], ["Zr", 0.1563, 0.6629, 0.6796], ["O", 0.8257, 0.3236, 0.7048], ["O", 0.1749, 0.0324, 0.9095], ["N", 0.4977, 0.2281, 0.89], ["N", 0.3882, 0.0931, 0.7746], ["Zr", 0.5101, 0.3206, 0.9283], ["O", 0.0117, 0.1787, 0.7048], ["O", 0.6484, 0.3168, 0.6549], ["Zr", 0.8497, 0.5185, 0.9339], ["Zr", 0.1645, 0.026, 0.7794], ["Zr", 0.4966, 0.8108, 0.8697], ["Sc", 0.3233, 0.4986, 0.6847], ["Zr", 0.7691, 0.0358, 0.7855], ["O", 0.8338, 0.6852, 0.6543], ["Zr", 0.9915, 0.3264, 0.679], ["O", 0.6486, 0.8371, 0.9571], ["O", 0.9948, 0.6613, 0.7028], ["O", 0.3046, 0.4775, 0.7438], ["Zr", 0.8443, 0.8214, 0.75], ["Zr", 0.6727, 0.6644, 0.6814], ["O", 0.6197, 0.7029, 0.7587], ["Sc", 0.3351, 0.9968, 0.6844], ["O", 0.0654, 0.9606, 0.8558], ["O", 0.6377, 0.9832, 0.7038], ["N", 0.6743, 0.5044, 0.9075], ["O", 0.8969, 0.1308, 0.8359], ["Sc", 0.0384, 0.7084, 0.7743], ["N", 0.4924, 0.9985, 0.6555], ["O", 0.3491, 0.1939, 0.9605], ["N", 0.5042, 0.6728, 0.7046], ["Zr", 0.8646, 0.925, 0.8407], ["O", 0.6725, 0.3526, 0.9577], ["O", 0.6897, 0.8578, 0.8632], ["Zr", 0.1564, 0.5123, 0.7558]]}, "definitions": "The barrier for holes is the channel's valence edge less the insulator's, and that for electrons is the insulator's conduction edge less the channel's. By our own rule, the glass's valence edge passes over one filled level for every 20 anions, which in oxides usually puts it 0.2 to 0.7 eV under the highest, and with nitrogen can put it further. Its conduction edge passes over up to as many empty levels that are spread over fewer than ten atoms.", "notes_on_the_results": {"known_limit": "Against 12 measured cases on GaN and SiC, ten of this method's conduction edges were within about 0.8 eV, as often high as low. MgO's was about 3 eV too low, and that of an oxide of Al and Ti 1.5 eV too high. So a change in the barrier for electrons between insulators was no better than predicting none. "}, "run_times": ["r²SCAN and HSE06 on the channel's crystal (4 atoms): 11 s on 16 vCPUs (Intel Xeon).", "melt, quench and vibrations of the glass with PET-MAD, 6 runs (104 atoms): 1,438 to 1,556 s each on 4 vCPUs (AMD EPYC).", "r²SCAN relaxation of the glass in the DFT code, 6 runs (104 atoms): 113 to 595 s each on 16 vCPUs (AMD EPYC, Intel Xeon).", "levels of the glass in the DFT code, once with HSE06 and twice with dielectric-dependent PBE0, 6 runs (104 atoms): 227 to 418 s each on 16 vCPUs (AMD EPYC, Intel Xeon).", "melt and quench of the insulator on the channel with PET-MAD, 10 runs (288 atoms): 774 to 1,894 s each on 16 vCPUs (AMD EPYC).", "r²SCAN relaxation of the stack in the DFT code, 10 runs (378 atoms): 366 to 869 s each on 16 vCPUs (AMD EPYC, Intel Xeon)."]}